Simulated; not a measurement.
{"formula": "Li2SnGeSe4", "space_group": "Cm", "property": "Bader charges", "method": {"name": "r²SCAN+rVV10, with Bader's analysis of the density", "program": "our DFT code", "known_error": "In our tests on over 100 crystals, our DFT code's and VASP's mean charges of an element differed by 0.01 e in the median, and by about 0.3 e at most, in perchlorates, where our DFT code's match a calculation with all the electrons."}, "notes": ["A Bader charge is not an oxidation state: in a salt it's usually smaller, and in an alloy it also counts how the atoms share the space.", "Our own script averages the atoms' charges, and gives any maximum of the density on a bond between two like atoms of a non-metal or metalloid to those atoms.", "The values leave out spin–orbit coupling.", "The remaining notes are on the crystal's structure and ground state.", "The gap in r²SCAN+rVV10 is typically 20 to 30% too narrow, by our tests."], "structure": {"cell": {"a": 8.382, "b": 9.648, "c": 6.224, "beta": 129.66}, "sites": [["Li", "4b", 0, 0.2472, 0], ["Sn", "2a", 0.0498, 0, 0.5441], ["Ge", "2a", 0.4848, 0, 0.4731], ["Se", "2a", 0.1339, 0, 0.0564], ["Se", "2a", 0.4811, 0, 0.8512], ["Se", "4b", 0.154, 0.2975, 0.5051]], "relaxed_in": "r²SCAN+rVV10", "starting_structure": "a calculated one from the Open Quantum Materials Database"}, "values": {"mean_charges_e": {"Li": 0.89, "Sn": 0.95, "Ge": 1.04, "Se": -0.94}, "mean_basin_volumes_Å3": {"Li": 4.0, "Sn": 27.0, "Ge": 15.1, "Se": 35.9}}, "ground_state": {"method": "r²SCAN+rVV10", "program": "our DFT code", "energy_above_hull_meV_per_atom": 14, "magnetic_order": "none"}, "run_times": {"this_property": ["Our DFT code, r²SCAN+rVV10 single point with Bader charges (8 atoms, 192 k-points): 67 s on 4 vCPUs (Intel Xeon)."]}}